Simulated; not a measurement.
{"formula": "Ta3N5", "space_group": "Cmcm", "property": "a dopant's or impurity's charge states, levels and formation energy", "of": {"defect": "Pt on Ta's site", "site": ["Ta", "8f", 0, 0.1334, 0.56]}, "series": ["Guests on Ta's site in Ta3N5 (Cmcm)", "Pt on Ta's site in different crystals"], "results": {"r²SCAN": {"method": {"name": "r²SCAN supercell at one k-point, searched from several starting structures in PBEsol, corrected for its size, and set against HSE06's band edges, with the energies of the states that are stable or nearly so from a larger supercell of 160 atoms", "program": "VASP 6.6.1 for the supercells and the alignment of the band edges, and our DFT code for the host's permittivities, gap in HSE06 and competing phases, with our own scripts for the search, the relaxations and the size correction", "known_error": "As it's run here, against 33 measured levels of 4d and 5d metals on a site (21 in Si or Ge), this method was 0.18 eV off on average, or 14% of the gap (35% at worst), and mostly too high, where guessing mid-gap is 26% off. Any that it didn't find in the gap (5) count as at its edge. That passed our mark. The tests of the method as it's run here weren't blind: the calculation, and our rules for which values count, were refined after results on those cases had been seen, though nothing was fitted to them. Formation energies were checked only for 8 interstitial 3d metals in Si, and were 0.43 eV (16%) from measured ones on average, and mostly too low.", "formation_energies": "They are VASP's, all raised by 0.02 eV, which is our DFT code's difference from it on single points at a charge of −1, each with its own elements. That is because VASP's PAW files here are lighter. At a charge of +3 the shifted energy still lies about 0.11 eV above our DFT code's."}, "values": {"host_band_gap_in_HSE06_eV": 2.27, "stable_charges": [3, -1, -3], "further_charges_may_be_stable": true, "transition_levels": [{"charges": "+3/-1", "above_valence_band_eV": 0.93, "below_conduction_band_eV": 1.34}, {"charges": "-1/-3", "above_valence_band_eV": 2.11, "below_conduction_band_eV": 0.16}], "formation_energy_with_fermi_level_at_valence_band_top_eV": {"+3": 3.4, "+2": 4.8, "+1": 6.21, "0": 6.55, "-1": 7.12, "-2": 9.55, "-3": 11.35}, "formation_energy_with_fermi_level_in_mid_gap_eV": 5.99, "growth_for_these_energies": {"chemical_potentials_from_elements_at_0_K_eV": {"Pt": -0.44, "Ta": -1.74}, "in_equilibrium_with": ["solid TaPt₃ from the Materials Project", "solid Ta₃N₄ (structure from our own calculations)"]}}, "bader_charges": {"method": "Bader's partition of r²SCAN's density in our DFT code, on VASP's structures and spins, in units of e. They are usually much smaller than formal charges.", "by_the_cell's_charge": {"+3": {"guest": 0.99, "atom_that_it_replaces": 2.7, "nearest_neighbours": [{"element": "N", "count": 6, "mean_charge": -1.08, "in_the_perfect_crystal": -1.63}]}, "−1": {"guest": 1.21, "atom_that_it_replaces": 2.7, "nearest_neighbours": [{"element": "N", "count": 6, "mean_charge": -1.44, "in_the_perfect_crystal": -1.63}]}, "−3": {"guest": 0.62, "atom_that_it_replaces": 2.7, "nearest_neighbours": [{"element": "N", "count": 4, "mean_charge": -1.43, "in_the_perfect_crystal": -1.61}]}}}, "second_code": {"method": "Our DFT code repeated the stable states in r²SCAN as single points on VASP's structures and spins, with its own PAW files and its own energies of the elements. It then searched each for a lower electronic state, with the spin free and the atoms held. The structures, the band edges, any change in a larger supercell and any hydrogen-like estimate are taken from the first calculation, so those aren't checked.", "levels_above_valence_band": {"(+3/−1)": {"VASP_eV": 0.93, "dft_eV": 0.96, "difference_as_percent_of_the_gap": 1.2}, "(−1/−3)": {"VASP_eV": 2.11, "dft_eV": 2.08, "difference_as_percent_of_the_gap": -1.2}}, "formation_energy_from_the_elements_in_mid_gap": {"VASP_eV": 7.26, "dft_eV": 7.29, "difference_as_percent": 0.3}, "search_by_charge": {"+3": "It found no state more than 0.05 eV lower.", "−1": "It found no state more than 0.05 eV lower.", "−3": "It found no state more than 0.05 eV lower."}}}, "HSE06": {"method": {"name": "HSE06 supercell at one k-point, with the atoms relaxed from where r²SCAN left them after a search in PBEsol, and corrected for its size, with r²SCAN's changes of energy in a larger supercell of 160 atoms", "program": "Our DFT code, after the semilocal runs in VASP 6.6.1, with our own scripts for the search, the relaxations and the size correction", "known_error": "As it's run here, against 33 measured levels of 4d and 5d metals on a site (21 in Si or Ge), this method was 0.12 eV off on average, or 10% of the gap (32% at worst), and mostly too high, where guessing mid-gap is 26% off. Any that it didn't find in the gap (6) count as at its edge. That passed our mark. The tests of the method as it's run here weren't blind: the calculation, and our rules for which values count, were refined after results on those cases had been seen, though nothing was fitted to them."}, "values": {"host_band_gap_eV": 2.27, "stable_charges": [3, -1, -3], "further_charges_may_be_stable": true, "transition_levels": [{"charges": "+3/-1", "above_valence_band_eV": 1.02, "below_conduction_band_eV": 1.25}, {"charges": "-1/-3", "above_valence_band_eV": 2.11, "below_conduction_band_eV": 0.16}]}}, "DD-RSH-CAM": {"method": {"name": "DD-RSH-CAM supercell at one k-point, with the atoms relaxed from where r²SCAN left them after a search in PBEsol, and corrected for its size, with r²SCAN's changes of energy in a larger supercell of 160 atoms", "program": "Our DFT code, after the semilocal runs in VASP 6.6.1, with our own scripts for the search, the relaxations and the size correction", "known_error": "As it's run here, against 31 measured levels of 4d and 5d metals on a site (21 in Si or Ge), this method was 0.17 eV off on average, or 13% of the gap (32% at worst), and mostly too high, where guessing mid-gap is 25% off. Any that it didn't find in the gap (6) count as at its edge. That passed our mark. It gave no value for 2 more. The tests of the method as it's run here weren't blind: the calculation, and our rules for which values count, were refined after results on those cases had been seen, though nothing was fitted to them."}, "values": {"host_band_gap_eV": 2.31, "stable_charges": [3, -1, -3], "further_charges_may_be_stable": true, "transition_levels": [{"charges": "+3/-1", "above_valence_band_eV": 1.12, "below_conduction_band_eV": 1.19}, {"charges": "-1/-3", "above_valence_band_eV": 2.09, "below_conduction_band_eV": 0.22}]}}}, "formation_energy_from_the_elements_in_mid_gap": {"about": "The guest comes from its element at 0 K, and any atom that it replaces returns to its own, so no compound limits their chemical potentials. The Fermi level is in the middle of HSE06's gap, and each method has its own lowest charge there. The elements have r²SCAN's structures and magnetic orders in each method, but for weak moments and moves worth under 0.05 eV, and any change that r²SCAN found in a larger supercell is added in each. Unless it's noted otherwise, the r²SCAN and rev-vdW-DF2 values are VASP's, shifted by our DFT code's difference from it on single points in r²SCAN. The HSE06 value comes from the same code and supercells as its levels, with no dispersion forces. The rev-vdW-DF2 value comes from single points in VASP on r²SCAN's structures and spins, at each charge within 0.5 eV of the lowest in r²SCAN. HSE06's and rev-vdW-DF2's formation energies haven't been checked against measurements. HSE06's value rests on elemental Pt and Ta, and a hybrid is poorly suited to a metal with partly filled d bands.", "r²SCAN": {"program": "VASP, shifted towards our DFT code", "charge": -1, "energy_eV": 7.29}, "HSE06": {"program": "our DFT code", "charge": -1, "energy_eV": 7.26, "by_charge_with_fermi_level_at_valence_band_top_eV": {"+3": 4.33, "−1": 8.39, "−3": 12.61}}, "rev-vdW-DF2": {"program": "VASP, shifted towards our DFT code", "charge": -1, "energy_eV": 6.84}, "agreement": {"on_the_sign": "they agree", "spread_eV": 0.45, "spread_as_percent_of_the_mean_size": 6}}, "explaining_quantities": {"about": "These are for the first supercell, and the charges that came out stable, except those whose energy is only an estimate. Each functional relaxes from the last one's structure, and stops once it's predicted to gain under 8 meV more (16 in r²SCAN, after its first step), so distances may be a few hundredths of an Å off its own minimum, or still the last one's. One k-point can split bonds that should be equal, by as much as 6% for a soft centre in a narrow gap, and so a splitting of that size doesn't show a real distortion. A guest's move off its site may be false too. Orbitals are Kohn–Sham ones at the supercell's one k-point, which misses the band edges, and count from that functional's own valence-band top with no correction for the cell's charge, so they aren't transition levels. The nearest atoms needn't all be bonded.", "host_band_edges_on_r²SCAN's_structure_with_the_mean_potentials_aligned": {"r²SCAN": {"valence_band_top_eV": 0.0, "conduction_band_bottom_eV": 1.58}, "HSE06": {"valence_band_top_eV": -0.42, "conduction_band_bottom_eV": 1.85}}, "host_static_permittivity_in_r²SCAN_principal_values": [33.6, 38.1, 57.0], "r²SCAN": {"moments_and_shares": "within VASP's atomic spheres", "nearest_atoms_of_the_replaced_atom_Å": {"N": [1.95, 2.03, 2.04, 2.04, 2.23, 2.26]}, "by_charge": {"+3": {"nearest_atoms_Å": {"N": [2.04, 2.05, 2.1, 2.11, 2.16, 2.17]}, "guest_off_its_site_Å": 0.13, "largest_move_of_a_host_atom_Å": 1.44, "the_cell's_moment_μB": 0, "highest_filled_orbital": {"eV": -0.13, "percent_on_the_guest": 20}, "lowest_empty_orbital": {"eV": 1.57, "percent_on_the_guest": 6}}, "-1": {"nearest_atoms_Å": {"N": [2.06, 2.06, 2.06, 2.08, 2.15, 2.19]}, "guest_off_its_site_Å": 0.1, "largest_move_of_a_host_atom_Å": 0.08, "the_cell's_moment_μB": 0, "highest_filled_orbital": {"eV": -0.01, "percent_on_the_guest": 40}, "lowest_empty_orbital": {"eV": 2.09, "percent_on_the_guest": 5}}, "-3": {"nearest_atoms_Å": {"N": [2.01, 2.02, 2.08, 2.12, 2.7], "Ta": [2.65]}, "guest_off_its_site_Å": 0.74, "largest_move_of_a_host_atom_Å": 0.66, "the_cell's_moment_μB": 0, "highest_filled_orbital": {"eV": 0.58, "percent_on_the_guest": 53}, "lowest_empty_orbital": {"eV": 2.14, "percent_on_the_guest": 1}}}}, "HSE06": {"moments_and_shares": "Hirshfeld's and Voronoi's, in our DFT code", "nearest_atoms_of_the_replaced_atom_Å": {"N": [1.95, 2.03, 2.04, 2.04, 2.23, 2.25]}, "by_charge": {"+3": {"nearest_atoms_Å": {"N": [2.02, 2.04, 2.08, 2.09, 2.14, 2.18]}, "guest_off_its_site_Å": 0.13, "largest_move_of_a_host_atom_Å": 1.41, "the_cell's_moment_μB": 0, "highest_filled_orbital": {"eV": -0.12, "percent_on_the_guest": 12}, "lowest_empty_orbital": {"eV": 2.52, "percent_on_the_guest": 4}}, "-1": {"nearest_atoms_Å": {"N": [2.05, 2.06, 2.06, 2.07, 2.14, 2.18]}, "guest_off_its_site_Å": 0.11, "largest_move_of_a_host_atom_Å": 0.09, "the_cell's_moment_μB": 0, "highest_filled_orbital": {"eV": -0.14}, "lowest_empty_orbital": {"eV": 2.82, "percent_on_the_guest": 1}}, "-3": {"nearest_atoms_Å": {"N": [2.01, 2.03, 2.06, 2.11, 2.74], "Ta": [2.67]}, "guest_off_its_site_Å": 0.74, "largest_move_of_a_host_atom_Å": 0.64, "the_cell's_moment_μB": 0, "highest_filled_orbital": {"eV": 0.49, "percent_on_the_guest": 39}, "lowest_empty_orbital": {"eV": 2.86, "percent_on_the_guest": 0}}}}, "DD-RSH-CAM": {"moments_and_shares": "Hirshfeld's and Voronoi's, in our DFT code", "nearest_atoms_of_the_replaced_atom_Å": {"N": [1.95, 2.03, 2.04, 2.04, 2.23, 2.25]}, "by_charge": {"+3": {"nearest_atoms_Å": {"N": [2.04, 2.05, 2.09, 2.09, 2.14, 2.21]}, "guest_off_its_site_Å": 0.13, "largest_move_of_a_host_atom_Å": 1.43, "the_cell's_moment_μB": 0, "highest_filled_orbital": {"eV": -0.09, "percent_on_the_guest": 12}, "lowest_empty_orbital": {"eV": 2.66, "percent_on_the_guest": 3}}, "-1": {"nearest_atoms_Å": {"N": [2.06, 2.06, 2.06, 2.07, 2.14, 2.19]}, "guest_off_its_site_Å": 0.11, "largest_move_of_a_host_atom_Å": 0.09, "the_cell's_moment_μB": 0, "highest_filled_orbital": {"eV": -0.21, "percent_on_the_guest": 15}, "lowest_empty_orbital": {"eV": 2.86, "percent_on_the_guest": 1}}, "-3": {"nearest_atoms_Å": {"N": [2.01, 2.03, 2.06, 2.12, 2.76], "Ta": [2.66]}, "guest_off_its_site_Å": 0.75, "largest_move_of_a_host_atom_Å": 0.62, "the_cell's_moment_μB": 0, "highest_filled_orbital": {"eV": 0.41, "percent_on_the_guest": 37}, "lowest_empty_orbital": {"eV": 2.9, "percent_on_the_guest": 0}}}}}, "structure": {"host": {"relaxed_in": "r²SCAN", "relaxed_by": "our DFT code", "cell": {"a": 3.872, "b": 10.262, "c": 10.298}, "sites": [["Ta", "4c", 0, 0.1966, 0.25], ["Ta", "8f", 0, 0.1334, 0.56], ["N", "4c", 0, 0.763, 0.25], ["N", "8f", 0, 0.047, 0.1187], ["N", "8f", 0, 0.3079, 0.0741]], "starting_structure": "a measured one from the Crystallography Open Database"}, "defect_in_r²SCAN": {"supercell_vectors_Å": [[0.0, -10.262, 0.0], [0.0, 0.0, 10.298], [-9.681, -5.131, 0.0]], "the_16_nearest_atoms_from_the_guest_by_charge_Å": {"+3": [["N", -1.76, -0.89, 0.5], ["N", 0.06, -1.0, -1.79], ["N", 2.03, 0.55, 0.08], ["N", -0.95, -1.67, 0.88], ["N", 0.0, 1.05, 1.88], ["N", 0.03, 1.69, -1.36], ["Ta", 1.98, 1.65, 1.86], ["Ta", 0.06, 0.5, -3.18], ["Ta", 1.99, 2.29, -1.27], ["Ta", -1.84, 1.84, 2.03], ["Ta", 0.09, -2.93, -1.54], ["Ta", -1.84, 2.41, -1.37], ["N", -1.85, 3.13, 0.51], ["N", 0.12, -1.93, 3.24], ["N", 1.92, 3.22, 0.58], ["Ta", 3.9, -0.12, -0.03]], "-1": [["N", -1.99, 0.49, 0.15], ["N", 0.01, -1.96, 0.64], ["N", 2.0, 0.48, 0.14], ["N", 0.0, -0.95, -1.84], ["N", 0.0, 1.71, -1.31], ["N", 0.01, 0.99, 1.96], ["Ta", 0.01, -2.79, -1.17], ["Ta", -1.93, 1.62, 1.94], ["Ta", 1.96, 1.63, 1.94], ["Ta", -0.01, 0.55, -3.17], ["Ta", -1.95, 2.28, -1.21], ["Ta", 1.96, 2.27, -1.22], ["N", -1.97, 3.18, 0.62], ["N", 1.99, 3.17, 0.62], ["N", 0.01, -1.94, 3.34], ["Ta", -3.88, -0.13, -0.01]], "-3": [["N", 1.58, 0.89, 0.86], ["N", -0.11, -1.71, 1.07], ["N", -0.96, -0.85, -1.64], ["N", -0.4, 1.91, -0.84], ["Ta", -0.48, -2.5, -0.73], ["N", -2.45, 0.88, 0.74], ["Ta", -0.5, 0.78, -2.66], ["Ta", 1.5, 2.56, -0.6], ["N", -0.42, 1.51, 2.72], ["N", 1.5, 1.51, -2.67], ["Ta", 3.44, 0.21, 0.6], ["Ta", -2.37, 2.52, -0.62], ["N", 1.49, -3.12, -0.88], ["Ta", 1.49, 1.97, 2.58], ["N", 3.43, -0.67, -1.27], ["Ta", -2.33, 1.91, 2.46]]}}}, "notes": {"on all the methods": ["Charges from +3 to −3 were calculated, in a supercell of 80 atoms whose images lie 10.3 Å apart. There, at one mean-value k-point, away from Γ, VASP relaxed 151 defect structures with PBEsol, and then, with r²SCAN, the best at each charge that the defect held. A relaxation stops, often at its first step in the second functional, once it is predicted to gain under 4 meV more in the first or 8 meV in the second (16 after its first step), and that gain is counted. One that runs out of steps may have up to 50 meV left. The size correction (after Kumagai and Oba) uses a static permittivity of 34 to 57 by axis. Of the structures in PBEsol, 52 began from random distortions on the reported site, at charges of +3, 0, −1, −2 and −3, and four of these came to no usable end. Where PBEsol left other forms near the best there, the lowest few were relaxed in r²SCAN too. Last, four in PBEsol began from the best structure of a nearby charge. That stage found no clearly lower state that is counted. Each of two sites of Ta had its own search through the charges. The numbers here are for the site Ta2, on which the defect costs least in r²SCAN, to within 0.05 eV, at a charge of +3.", "The levels on the other site are only for information, and are from r²SCAN's energies in the first supercell, counted from HSE06's valence-band top. On Ta1 it costs 0.19 eV more in mid-gap, and has (+3/−1) at 0.94 eV; (−1/−3) at 1.88 eV.", "No charge more positive than +3 was calculated, though it may reach one, so a level may be missing, and the formation energy too high.", "Only the nearest neighbours are listed, so longer bonds may be left out.", "An element's sites are numbered in the order in which the structure lists them.", "Every value leaves out spin–orbit coupling, which in r²SCAN hardly changes the host's gap. It is strong in the 5d shell of Pt, so any level or spin that involves that shell is less sure.", "The host was relaxed with its symmetry kept. On a coarser k-mesh that both codes took, VASP's gap with the supercell's PAW files differs from our DFT code's in HSE06 by −0.074 eV (−3.2%), and in DD-RSH-CAM by −0.147 eV (−6.4%). The conduction-band bottom is set by our DFT code's gap, so depths below it from VASP's cells would change by as much against VASP's own.", "DD-RSH-CAM's share of exact exchange comes from the electronic permittivity in r²SCAN, and wasn't made self-consistent. Fitted to the screening in the random-phase approximation on r²SCAN's bands, its inverse range is 1.43 Å⁻¹.", "The search can still miss a lower structure. In 91 settled defects of a random sample, twelve further random starting structures at each charge that they held lowered the least energy at some Fermi level by over 0.1 eV in 11, in r²SCAN's first supercell. The median of those falls was 0.4 eV (17% of the gap), and the largest 1.9 eV. Counting unstable charges too, 27 of 424 states fell by over 0.1 eV. This record's values include no such further random structures.", "To scale any error here, 0.1 eV is 4.4% of this crystal's gap in HSE06. The tests and other runs of ours that the methods' notes cite mostly used earlier builds of the programs."], "on r²SCAN": ["Aligned by the mean electrostatic potential, HSE06's valence-band top lies 0.42 eV below r²SCAN's, and its conduction-band bottom 0.26 eV above r²SCAN's, whose gap is 1.58 eV with the supercell's settings. Unless it is said below, a deep level stays put while those edges move, so its depth changes by that edge's shift.", "With r²SCAN, VASP also relaxed the states that are stable or nearly so in a larger supercell, of 160 atoms whose images lie 12.9 Å apart, and corrected them likewise. That changed their energies by +0.18 eV at +3, +0.11 eV at +2, +0.05 eV at +1, +0.03 eV at 0, +0.02 eV at −1, +0.05 eV at −2 and +0.10 eV at −3. The results include those changes, while the structures and the relaxation that follows a capture are the first cell's. Any other charge takes the change of the nearest one that was repeated. Counting from the valence-band top, the first cell alone gave (+3/−1) at 0.97 eV; (−1/−3) at 2.07 eV.", "The level (+3/−1) takes more than one electron at once (negative U), and there the charge +2 lies 0.48 eV higher, +1 lies 0.95 eV higher and 0 lies 0.36 eV higher. The level (−1/−3) takes more than one electron at once (negative U), and there the charge −2 lies 0.32 eV higher.", "At a charge of −1, it has 6 N at 2.06 to 2.19 Å, where Ta had 6 N at 1.95 to 2.26 Å. At a charge of −3, it has 4 N at 2.01 to 2.12 Å, where Ta had 6 N at 1.95 to 2.26 Å (of which 2 N are now 2.70 to 3.14 Å away), and lies 0.7 Å off the site. At a charge of +3, it has 6 N at 2.04 to 2.17 Å, where Ta had 6 N at 1.95 to 2.26 Å, and 2 N atoms have moved 1.1 to 1.4 Å off their sites, and two N have formed a bond of 1.19 Å.", "By these energies the crystal can't form from N₂ at 1000 K and 1 bar (−1.03 eV for N), so the growth that needs the least of that gas is taken, whether or not it is the best.", "The atoms then move, by 3.1 amu^½ Å in mass-weighted distance, and give 0.77 eV to phonons, so the emission peaks at 0.64 eV. Of that relaxation, 0.15 eV is the correction for the cell's size, mostly for the ions' polarisation beyond it. The motion and its forces are only those within the cell. By the forces that set off that motion, the phonons' mean energy is 97 meV. That makes the band 0.64 eV wide at half its height in the cold, and 0.66 eV at 300 K. The two states' parabolas cross 0.13 eV up, which is the classical barrier to capture without light. Any error in HSE06's gap passes into these energies. That isn't among the levels above, since the state at a charge of +2 misses being stable by 0.48 eV where it comes nearest. In that state, with one unpaired electron and 72% of the atoms' spin on two N, it has 6 N at 2.04 to 2.19 Å, where Ta had 6 N at 1.95 to 2.26 Å, and one N atom has moved 1.4 Å off its site, and two N have formed a bond of 1.29 Å. Stiff modes rule the phonons' mean energy, and far softer ones the atoms' motion, so that Huang–Rhys factor can't be trusted. This isn't the light of a transition within Pt's own d or f shells, which wasn't calculated. By these energies so much of what the capture frees goes to phonons that it would hardly give light, so its peak and width are only for information. In our tests of an earlier version of this method in GaN, emission peaks were 0.15 to 0.9 eV too low, or 4 to 26% of its gap.", "Where Pt has a partly filled d or f shell, its levels are less sure, since r²SCAN misplaces such a shell. That near the conduction-band bottom, and at so high a charge, (−1/−3) may not lie in the gap at all, given the error of the correction for the cell's size.", "The level (−1/−3) lies inside r²SCAN's own conduction band, and would leave the gap if it moved with that edge to HSE06's.", "The chemical potentials rest on energies at 0 K in r²SCAN, by our DFT code, of the elements, the host and any competing phases, each relaxed within its symmetry and searched for lower magnetic states in small cells. Those phases were picked from lists of known and predicted crystals by earlier calculations and learned potentials' estimates, so one may have been missed. Unmeasured cells that seem to be only the host with a little of the guest weren't counted.", "The potentials depend on a compound of which our lists have no measured structure. If it isn't really so stable, the defect would usually cost less."], "on HSE06": ["Our DFT code then relaxed the perfect cell and nine of the defect's structures in HSE06, on the same lattice. The perfect cell's atoms moved by up to 0.01 Å, which gained 0.03 eV, and the defect's structures were given the same moves beforehand. The valence-band top and the gap of 2.27 eV are HSE06's by our DFT code for the crystal's own cell, whose atoms were relaxed likewise, but on a k-mesh and with its symmetry kept. That hardly changed the gap.", "At each structure's end our DFT code searched for a lower electronic state, with the net spin free. The atoms were held in that search, so it can miss a state that is lower only once they have moved. For the states that count it found none more than 0.03 eV lower.", "With r²SCAN, VASP also relaxed the states that are stable or nearly so in a larger supercell, of 160 atoms whose images lie 12.9 Å apart, and corrected them likewise. That changed their energies by +0.18 eV at +3, +0.11 eV at +2, +0.05 eV at +1, +0.03 eV at 0, +0.02 eV at −1, +0.05 eV at −2 and +0.10 eV at −3. HSE06 wasn't run in that cell, and its energies at those charges are given the same changes. Any other charge takes the change of the nearest one that was repeated.", "As the Fermi level rises through the gap, the defect's charge goes from +3 to −1, then −3. (+3/−1) lies 1.02 eV above the valence-band top and 1.25 eV below the conduction-band bottom. It takes more than one electron at once (negative U), and there the charge +2 lies 0.53 eV higher, +1 lies 1.28 eV higher and 0 lies 0.55 eV higher. (−1/−3) lies 2.11 eV above the valence-band top and 0.16 eV below the conduction-band bottom. It takes more than one electron at once (negative U), and there the charge −2 lies 0.37 eV higher.", "Counting from the valence-band top, the study from r²SCAN's energies, in the same gap, has (+3/−1) at 0.93 eV; (−1/−3) at 2.11 eV.", "At a charge of −1, it has 6 N at 2.05 to 2.18 Å, where Ta had 6 N at 1.95 to 2.25 Å. At a charge of −3, it has 4 N at 2.01 to 2.11 Å, where Ta had 6 N at 1.95 to 2.25 Å (of which 2 N are now 2.74 to 3.16 Å away), and lies 0.7 Å off the site. At a charge of +3, it has 6 N at 2.02 to 2.18 Å, where Ta had 6 N at 1.95 to 2.25 Å, and 2 N atoms have moved 1.1 to 1.4 Å off their sites, and two N have formed a bond of 1.17 Å.", "The defect's own relaxation in HSE06 gained 0.06 eV at +3, 0.06 eV at +2, 0.15 eV at +1, 0.06 eV at 0, 0.01 eV at −1, 0.02 eV at −2 and 0.02 eV at −3.", "The following capture's numbers are only for information, and aren't settled, since one of its two states isn't counted as stable. At a charge of −3 the defect can capture a hole from the valence-band top, which frees 1.74 eV. The atoms then move, by 10.0 amu^½ Å in mass-weighted distance, and give 0.91 eV to phonons, so the emission peaks at 0.82 eV. Of that relaxation, 0.14 eV is the correction for the cell's size, mostly for the ions' polarisation beyond it. The motion and its forces are only those within the cell. By the forces that set off that motion, the phonons' mean energy is 41 meV, and so the Huang–Rhys factor is 22. That makes the band 0.46 eV wide at half its height in the cold, and 0.56 eV at 300 K. The two states' parabolas cross 0.19 eV up, which is the classical barrier to capture without light. Any error in HSE06's gap passes into these energies. This capture is at the level (−2/−3), 1.74 eV above the valence-band top and 0.53 eV below the conduction-band bottom. That isn't among the levels above, since the state at a charge of −2 misses being stable by 0.37 eV where it comes nearest. In that state, with one unpaired electron and 49% of the atoms' spin on one Pt, it has 6 N at 2.03 to 2.47 Å, where Ta had 6 N at 1.95 to 2.25 Å.", "Where Pt has a partly filled d or f shell, its levels are less sure, since its starting structures and spins come from semilocal functionals, and a hybrid too can misplace such a shell. That near the conduction-band bottom, and at so high a charge, (−1/−3) may not lie in the gap at all, given the error of the correction for the cell's size."], "on DD-RSH-CAM": ["Our DFT code then relaxed the perfect cell and nine of the defect's structures in DD-RSH-CAM, on the same lattice. The perfect cell's atoms moved by up to 0.01 Å, which gained 0.04 eV, and the defect's structures were given the same moves beforehand. The valence-band top and the gap of 2.31 eV are DD-RSH-CAM's by our DFT code for the crystal's own cell, whose atoms were relaxed likewise, but on a k-mesh and with its symmetry kept. That widened the gap by 0.01 eV. DD-RSH-CAM's share of exact exchange falls from 100% at short range to 11% at long range, which is the inverse of the crystal's electronic permittivity, and is half way between at 0.3 Å. Where a band edge is made of d levels whose shell isn't full, DD-RSH-CAM's gap can be far too wide: by 1 to 3 eV in the monoxides from MnO to NiO (Liu et al., 2020, J. Phys.: Condens. Matter 32, 015502). In our tests it is 0.7 eV too wide in TiO₂, whose shell is empty, and in LiCoO₂, whose cobalt has no moment, it is 6.5 eV where HSE06 gives 4.2.", "At each structure's end our DFT code searched for a lower electronic state, with the net spin free. The atoms were held in that search, so it can miss a state that is lower only once they have moved. For the states that count it found none more than 0.03 eV lower.", "With r²SCAN, VASP also relaxed the states that are stable or nearly so in a larger supercell, of 160 atoms whose images lie 12.9 Å apart, and corrected them likewise. That changed their energies by +0.18 eV at +3, +0.11 eV at +2, +0.05 eV at +1, +0.03 eV at 0, +0.02 eV at −1, +0.05 eV at −2 and +0.10 eV at −3. DD-RSH-CAM wasn't run in that cell, and its energies at those charges are given the same changes. Any other charge takes the change of the nearest one that was repeated.", "As the Fermi level rises through the gap, the defect's charge goes from +3 to −1, then −3. (+3/−1) lies 1.12 eV above the valence-band top and 1.19 eV below the conduction-band bottom. It takes more than one electron at once (negative U), and there the charge +2 lies 0.53 eV higher, +1 lies 1.35 eV higher and 0 lies 0.62 eV higher. (−1/−3) lies 2.09 eV above the valence-band top and 0.22 eV below the conduction-band bottom. It takes more than one electron at once (negative U), and there the charge −2 lies 0.29 eV higher.", "Counting from the valence-band top, the study from r²SCAN's energies, in HSE06's gap of 2.3 eV, has (+3/−1) at 0.93 eV; (−1/−3) at 2.11 eV. That puts (+3/−1) 1.34 eV and (−1/−3) 0.16 eV below HSE06's conduction-band bottom.", "At a charge of −1, it has 6 N at 2.06 to 2.19 Å, where Ta had 6 N at 1.94 to 2.25 Å. At a charge of −3, it has 4 N at 2.01 to 2.12 Å, where Ta had 6 N at 1.94 to 2.25 Å (of which 2 N are now 2.76 to 3.16 Å away), and lies 0.7 Å off the site. At a charge of +3, it has 6 N at 2.04 to 2.21 Å, where Ta had 6 N at 1.94 to 2.25 Å, and 2 N atoms have moved 1.1 to 1.4 Å off their sites, and two N have formed a bond of 1.15 Å.", "The defect's own relaxation in DD-RSH-CAM gained 0.10 eV at +3, 0.10 eV at +2, 0.20 eV at +1, 0.09 eV at 0, 0.01 eV at −1, 0.04 eV at −2 and 0.03 eV at −3.", "The following capture's numbers are only for information, and aren't settled, since one of its two states isn't counted as stable. At a charge of −3 the defect can capture a hole from the valence-band top, which frees 1.80 eV. The atoms then move, by 10.0 amu^½ Å in mass-weighted distance, and give 0.95 eV to phonons, so the emission peaks at 0.84 eV. Of that relaxation, 0.14 eV is the correction for the cell's size, mostly for the ions' polarisation beyond it. The motion and its forces are only those within the cell. By the forces that set off that motion, the phonons' mean energy is 40 meV, and so the Huang–Rhys factor is 24. That makes the band 0.46 eV wide at half its height in the cold, and 0.57 eV at 300 K. The two states' parabolas cross 0.19 eV up, which is the classical barrier to capture without light. Any error in DD-RSH-CAM's gap passes into these energies. This capture is at the level (−2/−3), 1.80 eV above the valence-band top and 0.51 eV below the conduction-band bottom. That isn't among the levels above, since the state at a charge of −2 misses being stable by 0.29 eV where it comes nearest. In that state, with one unpaired electron and 51% of the atoms' spin on one Pt, it has 5 N at 2.03 to 2.18 Å, where Ta had 6 N at 1.94 to 2.25 Å (of which 1 N is now 2.49 Å away).", "Where Pt has a partly filled d or f shell, its levels are less sure, since its starting structures and spins come from semilocal functionals, and a hybrid too can misplace such a shell. That near the conduction-band bottom, and at so high a charge, (−1/−3) may not lie in the gap at all, given the error of the correction for the cell's size."]}, "run_times": ["HSE06 single point, with a search for lower states, in our DFT code, 2 runs (80 atoms): 618 to 2,359 s each on 8 vCPUs (AMD EPYC, Intel Xeon).", "HSE06 relaxation, with a search for lower states, in our DFT code, 10 runs (80 atoms): 414 to 2,917 s each on 8 vCPUs (AMD EPYC, Intel Xeon).", "HSE06 band edges of the host in our DFT code (16 atoms): 33 s on 16 vCPUs (AMD EPYC).", "HSE06 relaxation of the host's own cell in our DFT code (16 atoms): 104 s on 8 vCPUs (AMD EPYC).", "HSE06 band edges of the host in our DFT code (16 atoms): 78 s on 8 vCPUs (AMD EPYC).", "DD-RSH-CAM single point, with a search for lower states, in our DFT code, 2 runs (80 atoms): 937 to 2,942 s each on 8 vCPUs (AMD EPYC, Intel Xeon).", "DD-RSH-CAM relaxation, with a search for lower states, in our DFT code, 10 runs (80 atoms): 778 to 5,654 s each on 8 vCPUs (AMD EPYC, Intel Xeon).", "DD-RSH-CAM band edges of the host in our DFT code (16 atoms): 43 s on 16 vCPUs (AMD EPYC).", "DD-RSH-CAM relaxation of the host's own cell in our DFT code (16 atoms): 138 s on 8 vCPUs (AMD EPYC).", "DD-RSH-CAM band edges of the host in our DFT code (16 atoms): 245 s on 8 vCPUs (Intel Xeon).", "HSE06 single point of a reference in our DFT code, 2 runs (1 atoms): 16 to 34 s each on 8 vCPUs (AMD EPYC).", "r²SCAN single point, with a search for lower states, in our DFT code, 4 runs (80 atoms): 79 to 425 s each on 8 vCPUs (AMD EPYC, Intel Xeon).", "r²SCAN single point of a reference in our DFT code, 2 runs (1 atoms): 3 to 4 s each on 8 vCPUs (AMD EPYC)."]}